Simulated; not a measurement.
{"formula": "Li3FeIn2O6", "space_group": "C2/m", "property": "band gap", "method": {"name": "HSE06, without phonons or spin–orbit coupling", "program": "dft", "known_error": "In our tests on 44 magnetic insulators of 3d metals, HSE06 missed the measured gap, mostly an edge of absorption, by 0.7 eV on average, and was usually too wide."}, "notes": ["Whether the gap is direct is judged in the zone of the magnetic cell, which is twice as large as the crystal's primitive cell and folds its bands.", "Excitations within a partly filled d shell can absorb light far below this gap.", "HSE06 with spin–orbit coupling isn't set up here for magnets.", "Spin–orbit coupling, which is left out, may change this gap.", "The remaining notes are on the crystal's structure and ground state.", "r²SCAN+U can choose the wrong magnetic order, or give one to a crystal that really has none."], "structure": {"cell": {"a": 5.367, "b": 9.381, "c": 5.222, "beta": 109.07}, "sites": [["Li", "2a", 0, 0, 0], ["Li", "4g", 0, 0.3521, 0], ["Fe", "2d", 0, 0.5, 0.5], ["In", "4h", 0, 0.1676, 0.5], ["O", "4i", 0.257, 0, 0.7354], ["O", "8j", 0.2324, 0.3427, 0.7346]], "relaxed_in": "r²SCAN+U (U = 2.5 eV on Fe)", "starting_structure": "a calculated one, made by putting other elements into a structure from the Materials Project or the Crystallography Open Database and relaxing it with the learned potential PET-OMat"}, "values": {"band_gap_eV": 3.68, "gap_type": "indirect, but nearly direct", "least_direct_gap_eV": 3.7, "band_gap_with_spin_orbit_eV": null, "sizes_of_the_largest_moments_within_atomic_spheres_μB": {"Fe": 4.07, "O": 0.1}}, "ground_state": {"method": "r²SCAN+U", "program": "dft", "energy_above_hull_meV_per_atom": 38, "band_gap_eV": 2.66, "magnetic_order": "antiferromagnetic"}, "run_times": {"this_property": ["HSE06 single point with band energies (24 atoms, 32 k-points, bands at 5 k-points, spin-polarised): 60 s on 16 vCPUs (AMD EPYC)."]}}